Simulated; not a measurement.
{"formula": "GaAs", "space_group": "F-43m", "property": "a dopant's or impurity's charge states, levels and formation energy", "of": {"defect": "Al on Ga's site"}, "series": ["Guests on Ga's site in GaAs (F-43m)", "Al on Ga's site in different crystals"], "results": {"r²SCAN": {"method": {"name": "r²SCAN supercell at one k-point, searched from several starting structures in PBEsol, corrected for its size, and set against HSE06's band edges, with the energies of the states that are stable or nearly so from a larger supercell of 128 atoms at four k-points", "program": "VASP 6.6.1 for the supercells and the alignment of the band edges, and our DFT code for the host's permittivities, gap in HSE06 and competing phases, with our own scripts for the search, the relaxations and the size correction", "known_error": "As it's run here, against 16 measured levels of s and p elements on a site (12 in Si or Ge), this method was 0.09 eV off on average, or 7% of the gap (34% at worst), where guessing mid-gap is 31% off. That passed our mark. It gave no value for 2 more. The tests of the method as it's run here weren't blind: the calculation, and our rules for which values count, were refined after results on those cases had been seen, though nothing was fitted to them. Formation energies were checked only for 8 interstitial 3d metals in Si, and were 0.43 eV (16%) from measured ones on average, and mostly too low.", "formation_energies": "They are VASP's, all shifted by under 0.01 eV, which is our DFT code's difference from it on single points at a charge of 0, each with its own elements. That is because VASP's PAW files here are lighter."}, "values": {"host_band_gap_in_HSE06_eV": 1.36, "stable_charges": [0], "transition_levels": [], "formation_energy_with_fermi_level_at_valence_band_top_eV": {"0": 0.03}, "formation_energy_with_fermi_level_in_mid_gap_eV": 0.03, "growth_for_these_energies": {"favours_the_defect": "most", "chemical_potentials_from_elements_at_0_K_eV": {"Al": -0.34, "Ga": 0.0}, "in_equilibrium_with": ["solid AlAs from the Materials Project"]}}, "bader_charges": {"method": "Bader's partition of r²SCAN's density in our DFT code, on VASP's structures and spins, in units of e. They are usually much smaller than formal charges.", "by_the_cell's_charge": {"0": {"guest": 2.1, "atom_that_it_replaces": 0.77, "nearest_neighbours": [{"element": "As", "count": 4, "mean_charge": -1.11, "in_the_perfect_crystal": -0.77}]}}}, "second_code": {"method": "Our DFT code repeated the stable states in r²SCAN as single points on VASP's structures and spins, with its own PAW files and its own energies of the elements. It then searched each for a lower electronic state, with the spin free and the atoms held. The structures, the band edges, any change in a larger supercell and any hydrogen-like estimate are taken from the first calculation, so those aren't checked.", "formation_energy_from_the_elements_in_mid_gap": {"VASP_eV": -0.32, "dft_eV": -0.32, "difference_as_percent": -0.6}, "search_by_charge": {"0": "It found no state more than 0.05 eV lower."}}}, "HSE06": {"method": {"name": "HSE06 supercell at one k-point, with the atoms relaxed from where r²SCAN left them after a search in PBEsol, and corrected for its size, with r²SCAN's changes of energy in a larger supercell of 128 atoms at four k-points", "program": "Our DFT code, after the semilocal runs in VASP 6.6.1, with our own scripts for the search, the relaxations and the size correction", "known_error": "As it's run here, against 18 measured levels of s and p elements on a site (13 in Si or Ge), this method was 0.08 eV off on average, or 9% of the gap (36% at worst), and mostly too high, where guessing mid-gap is 32% off. That passed our mark. The tests of the method as it's run here weren't blind: the calculation, and our rules for which values count, were refined after results on those cases had been seen, though nothing was fitted to them."}, "values": {"host_band_gap_eV": 1.36, "stable_charges": [0], "transition_levels": []}}, "DD-RSH-CAM": {"method": {"name": "DD-RSH-CAM supercell at one k-point, with the atoms relaxed from where r²SCAN left them after a search in PBEsol, and corrected for its size, with r²SCAN's changes of energy in a larger supercell of 128 atoms at four k-points", "program": "Our DFT code, after the semilocal runs in VASP 6.6.1, with our own scripts for the search, the relaxations and the size correction", "known_error": "As it's run here, against 16 measured levels of s and p elements on a site (13 in Si or Ge), this method was 0.10 eV off on average, or 10% of the gap (42% at worst), and mostly too high, where guessing mid-gap is 31% off. That passed our mark. It gave no value for 2 more. The tests of the method as it's run here weren't blind: the calculation, and our rules for which values count, were refined after results on those cases had been seen, though nothing was fitted to them."}, "values": {"host_band_gap_eV": 1.57, "stable_charges": [0], "transition_levels": []}}}, "agreement": "The functionals r²SCAN, HSE06 and DD-RSH-CAM agree that this defect stays neutral, with no donor or acceptor level. These results aren't independent: the hybrids start from r²SCAN's structures and spins, or from each other's, and try no other charge, and r²SCAN takes HSE06's band edges.", "formation_energy_from_the_elements_in_mid_gap": {"about": "The guest comes from its element at 0 K, and any atom that it replaces returns to its own, so no compound limits their chemical potentials. The Fermi level is in the middle of HSE06's gap, and each method has its own lowest charge there. The elements have r²SCAN's structures and magnetic orders in each method, but for weak moments and moves worth under 0.05 eV, and any change that r²SCAN found in a larger supercell is added in each. Unless it's noted otherwise, the r²SCAN and rev-vdW-DF2 values are VASP's, shifted by our DFT code's difference from it on single points in r²SCAN. The HSE06 value comes from the same code and supercells as its levels, with no dispersion forces. The rev-vdW-DF2 value comes from single points in VASP on r²SCAN's structures and spins, at each charge within 0.5 eV of the lowest in r²SCAN. HSE06's and rev-vdW-DF2's formation energies haven't been checked against measurements.", "r²SCAN": {"program": "VASP, shifted towards our DFT code", "charge": 0, "energy_eV": -0.32}, "HSE06": {"program": "our DFT code", "charge": 0, "energy_eV": -0.3, "by_charge_with_fermi_level_at_valence_band_top_eV": {"0": -0.3}}, "rev-vdW-DF2": {"program": "VASP, shifted towards our DFT code", "charge": 0, "energy_eV": -0.34}, "agreement": {"on_the_sign": "they agree", "spread_eV": 0.04, "spread_as_percent_of_the_mean_size": 13}}, "explaining_quantities": {"about": "These are for the first supercell, and the charges that came out stable, except those whose energy is only an estimate. Each functional relaxes from the last one's structure, and stops once it's predicted to gain under 8 meV more (16 in r²SCAN, after its first step), so distances may be a few hundredths of an Å off its own minimum, or still the last one's. One k-point can split bonds that should be equal, by as much as 6% for a soft centre in a narrow gap, and so a splitting of that size doesn't show a real distortion. A guest's move off its site may be false too. Orbitals are Kohn–Sham ones at the supercell's one k-point, which misses the band edges, and count from that functional's own valence-band top with no correction for the cell's charge, so they aren't transition levels. The nearest atoms needn't all be bonded.", "host_band_edges_on_r²SCAN's_structure_with_the_mean_potentials_aligned": {"r²SCAN": {"valence_band_top_eV": 0.0, "conduction_band_bottom_eV": 0.93}, "HSE06": {"valence_band_top_eV": -0.17, "conduction_band_bottom_eV": 1.19}}, "host_static_permittivity_in_r²SCAN_principal_values": [13.6, 13.6, 13.6], "r²SCAN": {"moments_and_shares": "within VASP's atomic spheres", "nearest_atoms_of_the_replaced_atom_Å": {"As": [2.45, 2.45, 2.45, 2.45]}, "by_charge": {"0": {"no_atom_moved_in_this_functional": true, "nearest_atoms_Å": {"As": [2.45, 2.45, 2.45, 2.45]}, "guest_off_its_site_Å": 0.02, "largest_move_of_a_host_atom_Å": 0.02, "the_cell's_moment_μB": 0, "highest_filled_orbital": {"eV": -0.14, "percent_on_the_guest": 0}, "lowest_empty_orbital": {"eV": 1.86, "percent_on_the_guest": 0}}}}, "HSE06": {"moments_and_shares": "Hirshfeld's and Voronoi's, in our DFT code", "nearest_atoms_of_the_replaced_atom_Å": {"As": [2.45, 2.45, 2.45, 2.45]}, "by_charge": {"0": {"no_atom_moved_in_this_functional": true, "nearest_atoms_Å": {"As": [2.45, 2.45, 2.45, 2.45]}, "guest_off_its_site_Å": 0.02, "largest_move_of_a_host_atom_Å": 0.02, "the_cell's_moment_μB": 0, "highest_filled_orbital": {"eV": -0.21, "percent_on_the_guest": 1}, "lowest_empty_orbital": {"eV": 2.31, "percent_on_the_guest": 2}}}}, "DD-RSH-CAM": {"moments_and_shares": "Hirshfeld's and Voronoi's, in our DFT code", "nearest_atoms_of_the_replaced_atom_Å": {"As": [2.45, 2.45, 2.45, 2.45]}, "by_charge": {"0": {"no_atom_moved_in_this_functional": true, "nearest_atoms_Å": {"As": [2.45, 2.45, 2.45, 2.45]}, "guest_off_its_site_Å": 0.02, "largest_move_of_a_host_atom_Å": 0.02, "the_cell's_moment_μB": 0, "highest_filled_orbital": {"eV": -0.19, "percent_on_the_guest": 1}, "lowest_empty_orbital": {"eV": 2.39, "percent_on_the_guest": 2}}}}}, "structure": {"host": {"relaxed_in": "r²SCAN", "relaxed_by": "our DFT code", "cell": {"a": 5.668}, "sites": [["Ga", "4a", 0, 0, 0], ["As", "4c", 0.25, 0.25, 0.25]], "starting_structure": "a measured one from the Crystallography Open Database"}, "defect_in_r²SCAN": {"supercell_vectors_Å": [[-8.502, 0.0, 8.502], [0.0, 8.502, 8.502], [-8.502, 8.502, 0.0]], "the_16_nearest_atoms_from_the_guest_by_charge_Å": {"0": [["As", 1.42, -1.4, -1.42], ["As", -1.42, -1.4, 1.42], ["As", -1.41, 1.43, -1.41], ["As", 1.41, 1.43, 1.41], ["Ga", 2.83, -2.82, 0.0], ["Ga", 0.0, -2.82, -2.84], ["Ga", 0.0, -2.82, 2.83], ["Ga", -2.84, -2.82, 0.0], ["Ga", 2.83, 0.02, 2.83], ["Ga", -2.84, 0.02, 2.83], ["Ga", -2.84, 0.02, -2.83], ["Ga", 2.83, 0.02, -2.84], ["Ga", 2.83, 2.85, -0.01], ["Ga", 0.0, 2.85, 2.83], ["Ga", -0.01, 2.85, -2.83], ["Ga", -2.84, 2.85, 0.0]]}}}, "notes": {"on all the methods": ["Charges from +2 to −2 were calculated, in a supercell of 54 atoms whose images lie 12.0 Å apart. There, at one mean-value k-point, away from Γ, VASP relaxed 18 defect structures with PBEsol, and then, with r²SCAN, the best at each charge that the defect held. A relaxation stops, often at its first step in the second functional, once it is predicted to gain under 4 meV more in the first or 8 meV in the second (16 after its first step), and that gain is counted. One that runs out of steps may have up to 50 meV left. The size correction (after Kumagai and Oba) uses a static permittivity of 13.6. Of the structures in PBEsol, 4 began from random distortions, at a charge of 0. Where PBEsol left other forms near the best there, the lowest few were relaxed in r²SCAN too. That stage found no clearly lower state that is counted.", "At a charge of 0, it has 4 As at 2.45 Å, where Ga had 4 As at 2.45 Å.", "An electron that might trap itself beside it wasn't sought.", "Only the nearest neighbours are listed, so longer bonds may be left out.", "Every value leaves out spin–orbit coupling, which in r²SCAN narrows the host's gap by 0.11 eV (11%).", "The host was relaxed with its symmetry kept. On a coarser k-mesh that both codes took, VASP's gap with the supercell's PAW files differs from our DFT code's in HSE06 by −0.016 eV (−1.2%), and in DD-RSH-CAM by −0.075 eV (−4.7%). The conduction-band bottom is set by our DFT code's gap, so depths below it from VASP's cells would change by as much against VASP's own.", "DD-RSH-CAM's share of exact exchange comes from the electronic permittivity in r²SCAN, and wasn't made self-consistent. Fitted to the screening in the random-phase approximation on r²SCAN's bands, its inverse range is 1.20 Å⁻¹.", "The search can still miss a lower structure. In 91 settled defects of a random sample, twelve further random starting structures at each charge that they held lowered the least energy at some Fermi level by over 0.1 eV in 11, in r²SCAN's first supercell. The median of those falls was 0.4 eV (17% of the gap), and the largest 1.9 eV. Counting unstable charges too, 27 of 424 states fell by over 0.1 eV. This record's values include no such further random structures.", "To scale any error here, 0.1 eV is 7.4% of this crystal's gap in HSE06. The tests and other runs of ours that the methods' notes cite mostly used earlier builds of the programs."], "on r²SCAN": ["Aligned by the mean electrostatic potential, HSE06's valence-band top lies 0.17 eV below r²SCAN's, and its conduction-band bottom 0.25 eV above r²SCAN's, whose gap is 0.93 eV with the supercell's settings. Unless it is said below, a deep level stays put while those edges move, so its depth changes by that edge's shift.", "With r²SCAN, VASP also relaxed the states that are stable or nearly so in a larger supercell, of 128 atoms whose images lie 16.0 Å apart, and corrected them likewise. That changed their energies by 0.00 eV at 0. In that cell they and the perfect crystal were last relaxed with four k-points in place of one, which by itself changed their energies by up to 0.01 eV. The results include those changes, while the structures are the first cell's. Any other charge takes the change of the nearest one that was repeated. Counting from the valence-band top, the first cell alone gave no level in the gap.", "The defect is neutral at every Fermi level, with no level in the gap.", "The chemical potentials rest on energies at 0 K in r²SCAN, by our DFT code, of the elements, the host and any competing phases, each relaxed within its symmetry and searched for lower magnetic states in small cells. Those phases were picked from lists of known and predicted crystals by earlier calculations and learned potentials' estimates, so one may have been missed. Unmeasured cells that seem to be only the host with a little of the guest weren't counted.", "The formation energy depends only on the difference between the two chemical potentials, and other pairs may give the same."], "on HSE06": ["Our DFT code then relaxed the perfect cell and one of the defect's structures in HSE06, on the same lattice. The perfect cell's atoms hardly moved. The valence-band top is the perfect cell's highest level, moved by HSE06's step from its k-point to the true top, and the gap of 1.4 eV is HSE06's by our DFT code.", "At each structure's end our DFT code searched for a lower electronic state, with the net spin free. The atoms were held in that search, so it can miss a state that is lower only once they have moved. For the states that count it found none more than 0.03 eV lower.", "With r²SCAN, VASP also relaxed the states that are stable or nearly so in a larger supercell, of 128 atoms whose images lie 16.0 Å apart, and corrected them likewise. That changed their energies by 0.00 eV at 0. In that cell they and the perfect crystal were last relaxed with four k-points in place of one, which by itself changed their energies by up to 0.01 eV. HSE06 wasn't run in that cell, and its energies at those charges are given the same changes. Any other charge takes the change of the nearest one that was repeated.", "The defect is neutral at every Fermi level, with no level found in the gap. No positive state was found to be stable in the gap. No negative state was found to be stable in the gap.", "Counting from the valence-band top, the study from r²SCAN's energies, in the same gap, has no level in the gap.", "The defect's own relaxation in HSE06 gained 0.00 eV at 0."], "on DD-RSH-CAM": ["Our DFT code then relaxed the perfect cell and one of the defect's structures in DD-RSH-CAM, on the same lattice. The perfect cell's atoms hardly moved. The valence-band top is the perfect cell's highest level, moved by DD-RSH-CAM's step from its k-point to the true top, and the gap of 1.6 eV is DD-RSH-CAM's by our DFT code. DD-RSH-CAM's share of exact exchange falls from 100% at short range to 9% at long range, which is the inverse of the crystal's electronic permittivity, and is half way between at 0.4 Å.", "At each structure's end our DFT code searched for a lower electronic state, with the net spin free. The atoms were held in that search, so it can miss a state that is lower only once they have moved. For the states that count it found none more than 0.03 eV lower.", "With r²SCAN, VASP also relaxed the states that are stable or nearly so in a larger supercell, of 128 atoms whose images lie 16.0 Å apart, and corrected them likewise. That changed their energies by 0.00 eV at 0. In that cell they and the perfect crystal were last relaxed with four k-points in place of one, which by itself changed their energies by up to 0.01 eV. DD-RSH-CAM wasn't run in that cell, and its energies at those charges are given the same changes. Any other charge takes the change of the nearest one that was repeated.", "The defect is neutral at every Fermi level, with no level found in the gap. No positive state was found to be stable in the gap. No negative state was found to be stable in the gap.", "Counting from the valence-band top, the study from r²SCAN's energies, in HSE06's gap of 1.4 eV, has no level in the gap.", "The defect's own relaxation in DD-RSH-CAM gained 0.00 eV at 0."]}, "run_times": ["HSE06 single point, with a search for lower states, in our DFT code (54 atoms): 153 s on 8 vCPUs (AMD EPYC).", "HSE06 relaxation, with a search for lower states, in our DFT code (54 atoms): 97 s on 8 vCPUs (AMD EPYC).", "HSE06 band edges of the host in our DFT code (2 atoms): 4 s on 16 vCPUs (AMD EPYC).", "HSE06 relaxation, with a search for lower states, in our DFT code (54 atoms): 18 s on one H200.", "DD-RSH-CAM single point, with a search for lower states, in our DFT code (54 atoms): 197 s on 8 vCPUs (AMD EPYC).", "DD-RSH-CAM relaxation, with a search for lower states, in our DFT code (54 atoms): 93 s on 8 vCPUs (AMD EPYC).", "DD-RSH-CAM band edges of the host in our DFT code (2 atoms): 6 s on 16 vCPUs (AMD EPYC).", "DD-RSH-CAM relaxation, with a search for lower states, in our DFT code (54 atoms): 24 s on one H200.", "HSE06 single point of a reference in our DFT code, 2 runs (1 to 4 atoms): 11 to 23 s each on 8 vCPUs (AMD EPYC).", "r²SCAN single point, with a search for lower states, in our DFT code, 2 runs (54 atoms): 32 to 36 s each on 8 vCPUs (AMD EPYC).", "r²SCAN single point of a reference in our DFT code, 2 runs (1 to 4 atoms): 2 to 4 s each on 8 vCPUs (AMD EPYC)."]}